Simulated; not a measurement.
{"step": "cyclo[CH2CH2CH2CHCHCH]* → chd* + H*", "abbreviations": {"chd": "1,3-cyclohexadiene, C6H8"}, "face": "C54-TiSi₂(111)", "about": "Part of a network of reactions for the thermal atomic layer deposition of TiSi2 on itself. The slab was cut from the crystal at rev-vdW-DF2's lattice (a = 4.805, b = 8.267, c = 8.541 Å), and is 6.9 Å thick, with its lowest 42% of atoms held and Si outermost. In rev-vdW-DF2 it had the lowest surface energy of 26 endings of 9 low-index faces that aren't polar, each in its smallest cell, at chemical potentials midway between those of the film's equilibria with its two neighbouring solids. In rev-vdW-DF2's tests of this slab with Cl, CO and an adatom, a finer k-mesh than the energies' moved an energy of adsorption by up to 0.01 eV (1.1%), a wider cell (where the site was the same) by 0.006 eV (0.5%), and more held layers by 0.04 eV (3.5%), where the percentages are of those energies' mean size. The film is taken to be this form of the crystal, though it may grow in another, or be amorphous.", "method": "Plane-wave PAW DFT in our DFT code. rev-vdW-DF2 made the structures and vibrations, from starts that learned potentials proposed, and r²SCAN+rVV10, optB88-vdW and RPBE are single points on those structures. optB88-vdW is close kin to rev-vdW-DF2, so their agreement shows little, and RPBE has no dispersion, so it binds large fragments too weakly. A star marks what is adsorbed. Each fragment is alone in its cell on a clean face, where a film that grows is crowded and rough. Energies are electronic, with no zero-point energy unless they say so. The slab is Ti24Si48, with its lowest 30 atoms held, in a cell of 1.36 nm² by 25 Å, with a dipole correction. Its k-mesh is 2×2 shifted for structures and 3×3 for energies, which are extrapolated from a Gaussian smearing of 0.2 eV. Each energy had a search for lower electronic states. rev-vdW-DF2's also tested for a magnet, and the other methods have spin only where it found one. Wavenumbers are with the slab held still, so by the reduced mass the stretch of a bond to one of its atoms is too low, by up to about half where that atom is much the lighter. Reactants and products are each at their lowest found, and apart, from runs that aren't among those timed here. Atoms count as bonded within 1.22 times the sum of their covalent radii plus 0.1 Å, and hollows of different stacking aren't told apart.", "search": "The learned potential PET-MAD began 18 scans and 40 guesses with the bonds half made, and refined the lowest, which it also tried at 24 other places. Another learned potential climbed from 32 copies of the lowest tops. DFT tried 4 of the lowest paths, and a lower one may exist. Moves between sites and conformers are taken to be faster than the step. One calculator jumped between all these structures, which is the likely cause of any warning on its trajectory's energy.", "known_errors": ["Against 15 barriers of small molecules on Ru, Rh, Ir and NiAl, derived from measurements (three are those of functionals that match molecular beams, one of them RPBE), the mean absolute error was 0.41 eV (46% of the mean size) in rev-vdW-DF2, 0.50 (55%) in r²SCAN+rVV10, 0.35 (39%) in optB88-vdW and 0.16 (18%) in RPBE. On average rev-vdW-DF2 put the 7 from the gas 0.56 eV (77%) too low, the 5 splittings on the surface 0.29 eV (31%) too low and the 3 recombinations 0.28 eV (22%) too high. In rev-vdW-DF2, 29 differences between them of over 0.2 eV (0.87 on average) were 58% off, and 86% had the right sign. So rev-vdW-DF2 missed our pass mark (0.2 eV and 25%, with differences under 50% off and 85% right in sign). RPBE met it. Trends between faces are barely tested. No measured case had a halogen, a precursor or a large ligand, or was on Mo or a silicide.", "A random 162 steps were searched again on PET-MAD alone, about three times as hard and from another seed. In rev-vdW-DF2 its top was over 0.1 eV lower (about 14% of a typical barrier) in 24, and that much higher in 11. Only 10 of the lower ones were converged saddles that lead to the products, and those were at most 0.5 eV lower.", "As a test of the program alone, VASP made r²SCAN+rVV10 single points on the same structures for 1099 steps of smaller fragments without spin. Its barriers differed from our DFT code's by a mean 0.004 eV (0.6% of their mean size), and by at most 0.03."], "outcome": "The top is a saddle that was converged on DFT's forces, with a negative curvature along its mode. DFT relaxations from its two sides gave the structures before and after it. Those could stop at 0.05 eV/Å, so either may be a shelf and no true minimum.", "top_above_the_reactants_eV": {"rev-vdW-DF2": 0.95, "r²SCAN+rVV10": 1.03, "optB88-vdW": 0.95, "RPBE": 0.98, "range": "0.08 eV, 8% of their mean size (0.08 eV without RPBE)"}, "reaction_energy_eV": {"rev-vdW-DF2": 0.37, "r²SCAN+rVV10": 0.42, "optB88-vdW": 0.37, "RPBE": 0.6, "range": "0.23 eV, 52% of their mean size (0.05 eV without RPBE)", "signs": "agree"}, "rates": {"about": "By transition-state theory, at kT/h over the highest in free energy of the top and the two sides, with no tunnelling, diffusion or count of equivalent paths. Where two fragments meet, a constant is per site, and is to be multiplied by both coverages. The adsorbate's atoms vibrate harmonically on a rigid slab, with imaginary modes and those under 50 cm⁻¹ raised to that, which understates the entropy of what is loosely bound.", "°C": [200, 300, 400], "forward": {"rev-vdW-DF2_zero_point_change_to_the_top_eV": -0.19, "rev-vdW-DF2_prefactor_over_the_top_at_300_°C_per_s": "8.1e+12", "log10_rate_constant_per_s": {"rev-vdW-DF2": [4.7, 6.2, 7.3], "r²SCAN+rVV10": [3.8, 5.5, 6.7], "optB88-vdW": [4.6, 6.2, 7.2], "RPBE": [4.4, 6.0, 7.1], "range": [0.9, 0.7, 0.6], "range_without_RPBE": [0.9, 0.7, 0.6]}}, "backward": {"rev-vdW-DF2_zero_point_change_to_the_top_eV": -0.07, "rev-vdW-DF2_prefactor_over_the_top_at_300_°C_per_s": "6.9e+13", "log10_rate_constant_per_s": {"rev-vdW-DF2": [8.3, 9.4, 10.1], "r²SCAN+rVV10": [8.0, 9.1, 9.8], "optB88-vdW": [8.3, 9.3, 10.1], "RPBE": [10.5, 11.2, 11.6], "range": [2.5, 2.1, 1.8], "range_without_RPBE": [0.3, 0.3, 0.3]}}}, "in_rev-vdW-DF2": {"apart": {"cyclo[CH2CH2CH2CHCHCH]*": "C to 1 Si", "chd*": "C to 1 Si (×2)", "H*": "H to 1 Si and 1 Ti"}, "along_the_path": {"before": {"eV_against_the_top_on_the_structures_mesh": -0.72, "parting_C5–H6_Å": 1.13, "bonded": "C to 1 Si"}, "top": {"eV_against_the_top_on_the_structures_mesh": 0.0, "parting_C5–H6_Å": 1.77, "bonded": "H to 1 Si and 1 Ti; C to 1 Si"}, "after": {"eV_against_the_top_on_the_structures_mesh": -0.24, "parting_C5–H6_Å": 2.88, "bonded": "H to 1 Si and 1 Ti"}}, "at_the_top": {"bonds_to_the_slab_Å": {"H6–Si(s)": [1.78], "H6–Ti(s)": [2.01], "C14–Si(s)": [2.06]}, "own_bonds_Å": {"C1–C3": 1.39, "C3–C5": 1.4, "C5–C8": 1.51, "C8–C11": 1.54, "C1–C14": 1.44, "C11–C14": 1.53}, "bader_charge_e": -0.66, "bader_charges_e": {"C1": -0.05, "C3": -0.02, "C5": -0.05, "C8": 0.04, "C11": 0.05, "C14": -0.43}, "work_function_eV": {"clean": 4.68, "with_it": 4.17}, "d_band_centre_of_the_bonded_atoms_when_clean_eV": 1.13, "largest_move_of_a_slab_atom_Å": 0.26, "wavenumbers_cm-1": "624i 56 64 82 156 179 188 279 423 519 527 543 650 756 771 818 848 876 913 932 971 997 1003 1058 1085 1120 1142 1183 1225 1263 1310 1327 1376 1410 1436 1469 1485 2904 2921 2945 2967 2986 3040 3067 3081", "structure_Å": "C1 0.00 0.00 2.41; H2 -0.08 -1.09 2.35; C3 1.25 0.61 2.50; H4 2.15 -0.01 2.48; C5 1.35 2.00 2.40; H6 1.43 2.11 0.64; H7 2.34 2.46 2.42; C8 0.20 2.89 2.81; H9 0.13 3.76 2.13; H10 0.47 3.32 3.79; C11 -1.16 2.16 2.93; H12 -1.97 2.80 2.54; H13 -1.38 1.98 3.99; C14 -1.18 0.80 2.23; H15 -2.12 0.26 2.39; Ti(s) 0.36 2.76 -0.93; Si(s) 2.31 1.30 -0.68; Si(s) -1.21 1.01 0.19"}}, "run_times": ["a search for a fragment's poses with the learned potential PET-MAD (87 atoms): 516 s on 16 vCPUs (AMD EPYC).", "a search for a step's saddles with the learned potential PET-MAD (87 atoms): 1,000 s on 16 vCPUs (AMD EPYC).", "rev-vdW-DF2 search for a saddle and its ends in our DFT code, with the learned potential PET-MAD choosing the steps, 2 runs (87 atoms): 422 to 945 s each on 16 vCPUs (AMD EPYC).", "rev-vdW-DF2 relaxation of a slab in our DFT code (72 atoms): 25 s on 16 vCPUs (AMD EPYC).", "rev-vdW-DF2 single point on a slab in our DFT code, with a search for lower electronic states, 3 runs (72 to 87 atoms): 14 to 657 s each on 16 vCPUs (AMD EPYC, Intel Xeon).", "r²SCAN+rVV10 single point on a slab in our DFT code, with a search for lower electronic states, 2 runs (72 to 87 atoms): 85 to 95 s each on 16 vCPUs (AMD EPYC).", "optB88-vdW single point on a slab in our DFT code, with a search for lower electronic states, 2 runs (72 to 87 atoms): 27 to 67 s each on 16 vCPUs (AMD EPYC, Intel Xeon).", "RPBE single point on a slab in our DFT code, with a search for lower electronic states, 2 runs (72 to 87 atoms): 19 to 79 s each on 16 vCPUs (AMD EPYC, Intel Xeon).", "searches for saddles and their ends with a learned potential, and not DFT (87 atoms): 13 s on one shared H100.", "rev-vdW-DF2 force constants of an adsorbate by finite differences in our DFT code, 3 runs (87 atoms): 600 to 1,149 s each on 16 vCPUs (Intel Xeon)."]}